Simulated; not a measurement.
{"formula": "TiGeMoO6", "space_group": "P-31c", "property": "effective masses", "method": {"name": "r²SCAN+U without spin–orbit coupling or phonons, as the bare bands' conductivity masses, averaged over each edge's carriers at 300 K", "program": "The DFT code and BoltzTraP2 26.3.1"}, "notes": ["A carrier's mass is the harmonic mean over directions.", "The distance to the next band is the least at one k-point, among the states within 0.1 eV of the edge.", "The masses are averaged over magnetic domains.", "The moments are held in their order, which a real crystal may have lost at 300 K. Another order, even of nearly the same energy, can halve or double a heavy mass.", "These masses can depend strongly on the U, and with the same U two codes differed by a quarter in one of our tests. Real carriers in such a crystal may hop as small polarons, which are left out.", "The remaining notes are on the crystal's structure and ground state.", "The gap in r²SCAN+U may be too narrow, but a U on Mo or W can also open a gap in a crystal that is really a metal.", "r²SCAN+U can choose the wrong magnetic order, or give one to a crystal that really has none."], "caution": "Some of these results are doubtful; see the notes after them.", "values": {"electron_mass_mₑ": 3.4, "electron_masses_by_direction_mₑ": {"in the ab plane": 4.6, "along c": 2.2}, "electron_density_of_states_mass_mₑ": 5.5, "effective_density_of_conduction_states_at_300_K_per_cm3": 3.2e+20, "distance_to_the_next_conduction_band_of_its_spin_eV": 0.0, "hole_mass_mₑ": 2.6, "hole_masses_by_direction_mₑ": {"in the ab plane": 2.2, "along c": 4.6}, "hole_density_of_states_mass_mₑ": 4.1, "effective_density_of_valence_states_at_300_K_per_cm3": 2.1e+20, "distance_to_the_next_valence_band_of_its_spin_eV": 0.0}, "structure": {"cell": {"a": 4.93, "c": 8.86}, "sites": [["Ti", "2c", "1/3", "2/3", 0.25], ["Ge", "2d", "2/3", "1/3", 0.25], ["Mo", "2b", 0, 0, 0], ["O", "12i", 0.01, 0.3471, 0.6334]], "relaxed_in": "r²SCAN+U (U = 1.4 eV on Ti and 2.7 eV on Mo)", "starting_structure": "a calculated one from the Alexandria database"}, "ground_state": {"method": "r²SCAN+U", "program": "dft", "energy_above_hull_meV_per_atom": 80, "magnetic_order": "antiferromagnetic"}, "notes_on_the_results": {"notes": ["The magnetic cell is twice as large as the crystal's primitive cell. That folds the bands, so the next band can be the same one, brought from another wavevector."], "on_the_method": {"known_error": "We have no test on magnets or on bands as narrow as its electrons', whose masses depend strongly on the functional and the U, and whose real carriers often hop as small polarons."}}, "run_times": {"this_property": ["r²SCAN+U single point with band energies, 7 runs (36 atoms, 160 k-points, spin-polarised): from 45 s (bands at 1 k-point) to 3.1 min (bands at 320 k-points) on 16 vCPUs (AMD EPYC), summing to 13 min.", "BoltzTraP2, band interpolation and Boltzmann transport (36 atoms, 12 bands, 724 irreducible k-points): 39 s on 4 vCPUs (AMD EPYC).", "Together these used 3.4 vCPU-hours."]}}